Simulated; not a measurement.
{"material": "amorphous SiO₂/largely crystalline HfO₂ with an oxide layer of 50% Na and 50% Tc, at 10.9×10¹⁴ cations/cm²", "family": "thinner and thicker dipole layers between amorphous silica and largely crystalline hafnia", "design": {"dopant": "Na", "codopant": "Tc", "share": 50, "cations": 12}, "added_cations_1e14_per_cm2": {"Na": 5.44, "Tc": 5.44}, "method": "Learned potentials made this structure. NEP89 quenched the two films, and PET-MAD relaxed them, and then, with every mass set to 25 u, melted the middle of the stack at 5000 K, held it at 3200 K for 4.5 ps, cooled it to 1400 K in 9 ps and then to 100 K, and relaxed it. r²SCAN at 500 eV (PAW, Γ point, dipole correction) then relaxed it for up to 12 steps, towards 0.12 eV/Å. Atoms tagged 0 stayed where the potentials put them, and those tagged 2 moved as one body. The undoped stacks' and crystalline oxides' values were calculated beforehand in the DFT code, with the same PAW files. A threshold shift is the vacuum step of a blank, which is the same stack with a layer of HfO₂, less this stack's. In trials with Tc alone, at eight cations a cell, no chain of bonds joined the silica to the hafnia in 8 of 11 cells. The shift of such a cell is that of two separate faces with the oxide between them, and not of a bonded gate stack. The blank's layer has as many cations as this one. What HSE06 adds to the blank is taken from a blank with eight. No cell was tested for whether bonds still join the silica to the hafnia.", "check_against_measurements": "At this dose the method failed its check. With La, Al and Y, mean shifts from the blank were 0.37 V off, where predicting no shift gives 0.29, though the three came out in the measured order. From the stack with no layer, which wasn't the check's zero, they were 0.20 V off. The measured values were interpolated or scaled from other doses, and the other elements and quantities are unchecked at this one. No measured shift was compared for Na. No measured shift was compared for Tc.", "limits": "There is no silicon channel, gate metal or fixed charge, and the layer was put at the interface by hand. The potentials have no explicit long-range electrostatics. PET-MAD's energies favour large dipoles more than r²SCAN's do, so it probably exaggerates differences between layers. The slab's free faces can set its gap. The melt's height is fixed by an assumed volume for each oxide, which the added thickness mostly repeats.", "note": "This is one small glass. Its step scatters from glass to glass by 0.6 to 1.2 V, depending on the layer, so only the mean of many is a prediction. A state's shares are as the DFT code divides it among the atoms, and another division would give other shares.", "zero_of_the_shifts": "The blank only adds HfO₂ to HfO₂, which should shift nothing, yet its vacuum step lies 0.41 ± 0.05 V from that of the stack with no layer, for an unknown cause. So the zero of these shifts is unsure by about that much, and those from the blank were mostly more negative than the measured ones.", "r2SCAN": {"vacuum_step_hafnia_less_silica_eV": 1.372, "slab_gap_eV": 1.711, "highest_filled_state_shares": {"Si": 0.0, "O": 0.95, "Hf": 0.05, "Tc": 0.0, "Na": 0.0}, "lowest_empty_state_shares": {"Si": 0.0, "O": 0.5, "Hf": 0.01, "Tc": 0.48, "Na": 0.01}, "threshold_shift_V": -3.097, "largest_force_left_eV_per_angstrom": 0.354, "dopants": {"Na": {"effective_coordination_number": 4.39, "oxygen_bond_angstrom": 2.352, "share_of_its_oxygens_on_Si": 0.33, "share_of_its_oxygens_on_Hf": 0.37}, "Tc": {"effective_coordination_number": 3.95, "oxygen_bond_angstrom": 1.717, "share_of_its_oxygens_on_Si": 0.0, "share_of_its_oxygens_on_Hf": 0.38}}, "Si_O_Si_bridges": 48, "oxygens_on_one_Si": 1, "O_O_bonds": 0}, "structure_from_the_learned_potentials": {"cell_angstrom": [10.5, 10.5, 32.0], "elements": "Si Si O O O O Si Si O Si Si Si O O Si O O O O O Si Si Si O Si Si O O Si Si O Si O O O O O Si Si O O O O O O O O O O O Si O Si O O O Si O O O Si O O O O O O O O Si Si O O O O O O O O Hf Hf O Hf Hf O O Hf O O Hf Hf O O O Hf O O O O O O O Hf O O Hf Hf Hf Hf O O Hf Hf O O O Hf Hf O O O O O O Hf O O Hf Hf O O O O Hf O O Hf O O O Hf O Hf O O Tc O Na O O Na Tc O O Tc O O Tc O Na Na O O O Tc O Na O O O O O O Tc O O O O O Na", "tags": "010100010111011111010101011000001110111100011011101101011010000110011010122222112222222112211212121211111112222112212221112122121212211111221111111111111111111111111111111111111111", "positions_angstrom": [[0.085, 1.847, 6.232], [1.065, 8.173, 9.288], [5.733, 1.923, 8.894], [9.972, 3.764, 9.754], [9.48, 2.924, 5.6], [9.494, 8.159, 6.172], [8.336, 3.964, 6.227], [0.896, 9.646, 12.023], [6.788, 7.422, 5.942], [2.944, 2.821, 11.197], [6.926, 1.837, 9.983], [3.826, 0.002, 12.311], [6.843, 3.628, 5.653], [3.216, 6.599, 11.499], [4.476, 7.56, 11.205], [2.122, 5.988, 13.842], [5.796, 6.92, 11.891], [10.053, 0.02, 11.767], [8.656, 5.58, 6.123], [5.27, 6.168, 18.309], [0.212, 9.227, 6.523], [0.169, 3.734, 11.22], [4.4, 2.756, 8.499], [7.373, 4.98, 12.749], [8.275, 7.118, 6.604], [8.786, 7.409, 9.727], [1.467, 9.013, 10.612], [4.267, 8.167, 5.16], [3.259, 9.254, 5.911], [3.869, 7.798, 8.279], [1.657, 8.867, 5.799], [5.261, 3.991, 5.914], [7.157, 2.223, 13.053], [7.974, 6.246, 10.555], [10.496, 8.532, 12.87], [4.216, 2.88, 5.289], [4.248, 9.101, 11.622], [6.692, 0.688, 12.671], [7.351, 6.48, 12.085], [3.599, 3.32, 9.764], [1.594, 2.156, 5.683], [10.28, 0.24, 6.036], [2.362, 7.375, 8.707], [4.803, 7.661, 9.596], [3.62, 1.366, 11.447], [8.092, 7.309, 8.224], [8.367, 1.569, 9.292], [3.236, 4.032, 12.228], [7.094, 3.31, 10.723], [3.715, 9.208, 7.481], [7.778, 3.487, 12.237], [8.612, 8.758, 10.594], [5.203, 6.975, 5.839], [9.412, 3.418, 12.22], [8.313, 3.641, 7.808], [7.812, 10.061, 13.018], [8.982, 9.139, 12.209], [0.012, 2.103, 7.833], [10.367, 7.101, 9.547], [4.516, 6.73, 7.279], [3.172, 1.799, 5.96], [5.078, 5.465, 5.214], [3.427, 1.845, 7.571], [1.332, 2.583, 11.152], [0.944, 5.102, 11.605], [3.462, 0.288, 5.403], [4.916, 3.97, 7.526], [5.164, 0.349, 13.219], [6.565, 0.693, 11.036], [9.313, 2.744, 8.701], [2.381, 5.463, 12.391], [0.502, 9.185, 8.141], [8.042, 2.334, 23.223], [4.389, 4.2, 25.027], [1.913, 2.444, 26.785], [4.722, 5.949, 26.839], [9.972, 2.442, 26.839], [1.913, 5.947, 26.785], [8.114, 5.959, 23.13], [7.466, 4.113, 22.623], [3.279, 9.446, 25.312], [7.162, 9.448, 26.783], [5.867, 7.695, 26.413], [0.615, 4.192, 26.414], [4.389, 0.697, 25.028], [1.862, 7.697, 24.826], [0.614, 7.693, 26.413], [6.09, 9.948, 15.858], [6.684, 6.705, 15.881], [0.618, 0.692, 26.414], [8.53, 9.445, 25.311], [3.186, 2.259, 23.119], [4.71, 4.797, 15.857], [9.642, 0.694, 25.027], [2.068, 5.196, 19.507], [7.112, 7.693, 24.826], [2.701, 9.704, 18.595], [1.913, 9.444, 26.785], [1.278, 6.646, 20.694], [7.163, 5.948, 26.786], [0.029, 0.8, 19.952], [0.437, 1.864, 22.368], [5.709, 5.299, 20.159], [7.958, 0.597, 20.9], [2.969, 9.358, 23.262], [1.783, 7.547, 22.671], [4.024, 3.09, 21.454], [3.278, 5.949, 25.312], [5.864, 0.695, 26.414], [4.721, 9.445, 26.838], [7.16, 2.444, 26.783], [6.977, 0.511, 22.722], [9.662, 9.843, 20.912], [9.972, 5.943, 26.836], [1.862, 4.196, 24.829], [3.096, 0.727, 20.95], [8.528, 2.442, 25.313], [8.529, 5.944, 25.311], [4.719, 2.449, 26.84], [6.04, 9.267, 22.595], [5.231, 9.969, 19.598], [0.16, 6.431, 22.878], [9.639, 4.191, 25.028], [9.464, 4.125, 21.714], [3.279, 2.448, 25.311], [7.112, 0.695, 24.827], [6.293, 6.807, 21.242], [5.864, 4.197, 26.415], [6.735, 2.064, 19.882], [7.109, 4.197, 24.829], [5.701, 1.678, 21.629], [1.862, 0.698, 24.827], [9.64, 7.694, 25.024], [9.879, 6.042, 21.104], [1.73, 6.89, 18.047], [3.056, 6.178, 23.194], [7.47, 7.844, 22.557], [3.363, 8.313, 20.859], [4.39, 7.697, 25.025], [9.972, 9.443, 26.838], [1.922, 0.6, 22.765], [4.02, 7.433, 16.057], [0.095, 2.663, 20.578], [0.751, 9.483, 22.029], [1.22, 1.834, 17.703], [7.333, 0.34, 16.58], [10.303, 8.782, 18.988], [6.443, 5.24, 9.148], [8.205, 7.61, 12.836], [1.843, 2.997, 15.283], [0.701, 5.055, 15.224], [8.675, 4.347, 18.322], [1.218, 9.154, 16.464], [3.827, 1.815, 16.846], [5.167, 6.268, 16.523], [7.107, 4.078, 17.712], [8.659, 9.767, 16.749], [3.605, 9.791, 20.012], [7.252, 3.954, 20.508], [8.294, 8.065, 15.091], [0.712, 4.127, 23.136], [8.555, 9.593, 23.054], [0.114, 4.62, 19.51], [2.57, 4.291, 17.709], [0.536, 8.075, 17.577], [8.906, 2.725, 19.097], [2.29, 8.104, 14.519], [2.279, 10.127, 12.854], [9.657, 4.482, 16.948], [2.034, 3.38, 20.617], [7.79, 1.604, 15.571], [9.901, 7.193, 16.657], [8.482, 5.884, 19.148], [2.401, 2.71, 16.871], [6.808, 1.036, 18.125], [5.006, 3.061, 19.627], [8.879, 7.868, 21.07], [5.466, 4.308, 22.196], [3.775, 5.192, 20.531], [4.629, 7.594, 22.649]]}, "structure_after_r2SCAN": {"cell_angstrom": [10.5, 10.5, 32.0], "elements": "Si Si O O O O Si Si O Si Si Si O O Si O O O O O Si Si Si O Si Si O O Si Si O Si O O O O O Si Si O O O O O O O O O O O Si O Si O O O Si O O O Si O O O O O O O O Si Si O O O O O O O O Hf Hf O Hf Hf O O Hf O O Hf Hf O O O Hf O O O O O O O Hf O O Hf Hf Hf Hf O O Hf Hf O O O Hf Hf O O O O O O Hf O O Hf Hf O O O O Hf O O Hf O O O Hf O Hf O O Tc O Na O O Na Tc O O Tc O O Tc O Na Na O O O Tc O Na O O O O O O Tc O O O O O Na", "tags": "010100010111011111010101011000001110111100011011101101011010000110011010122222112222222112211212121211111112222112212221112122121212211111221111111111111111111111111111111111111111", "positions_angstrom": [[0.085, 1.847, 6.232], [1.052, 8.157, 9.287], [5.733, 1.923, 8.894], [9.983, 3.754, 9.766], [9.48, 2.924, 5.6], [9.494, 8.159, 6.172], [8.336, 3.964, 6.227], [0.872, 9.596, 12.047], [6.788, 7.422, 5.942], [2.949, 2.741, 11.162], [6.922, 1.818, 9.986], [3.788, -0.036, 12.301], [6.843, 3.628, 5.653], [3.225, 6.516, 11.501], [4.467, 7.507, 11.209], [2.383, 5.76, 13.929], [5.794, 6.846, 11.87], [10.025, -0.036, 11.792], [8.656, 5.58, 6.123], [6.689, 4.923, 18.166], [0.212, 9.227, 6.523], [0.177, 3.692, 11.241], [4.4, 2.756, 8.499], [7.37, 4.923, 12.742], [8.275, 7.118, 6.604], [8.787, 7.365, 9.722], [1.439, 8.975, 10.618], [4.267, 8.167, 5.16], [3.259, 9.254, 5.911], [3.869, 7.798, 8.279], [1.657, 8.867, 5.799], [5.261, 3.991, 5.914], [7.169, 2.15, 13.08], [7.975, 6.186, 10.53], [10.467, 8.446, 12.834], [4.216, 2.88, 5.289], [4.217, 9.025, 11.677], [6.661, 0.634, 12.656], [7.356, 6.414, 12.067], [3.583, 3.311, 9.748], [1.594, 2.156, 5.683], [10.28, 0.24, 6.036], [2.362, 7.375, 8.707], [4.79, 7.661, 9.602], [3.63, 1.287, 11.355], [8.092, 7.309, 8.224], [8.364, 1.565, 9.284], [3.28, 3.925, 12.2], [7.092, 3.273, 10.748], [3.715, 9.208, 7.481], [7.781, 3.42, 12.267], [8.605, 8.715, 10.571], [5.203, 6.975, 5.839], [9.412, 3.355, 12.217], [8.313, 3.641, 7.808], [7.742, 9.974, 12.913], [8.951, 9.076, 12.2], [0.012, 2.103, 7.833], [10.37, 7.06, 9.522], [4.516, 6.73, 7.279], [3.172, 1.799, 5.96], [5.078, 5.465, 5.214], [3.427, 1.845, 7.571], [1.335, 2.539, 11.127], [0.969, 5.034, 11.707], [3.462, 0.288, 5.403], [4.916, 3.97, 7.526], [5.127, 0.322, 13.2], [6.518, 0.682, 11.02], [9.313, 2.744, 8.701], [2.455, 5.355, 12.42], [0.502, 9.185, 8.141], [9.239, 0.968, 23.151], [5.558, 2.832, 24.933], [3.082, 1.077, 26.69], [5.89, 4.582, 26.744], [11.14, 1.075, 26.745], [3.082, 4.58, 26.691], [9.252, 4.579, 22.99], [8.628, 2.71, 22.508], [4.448, 8.079, 25.218], [8.33, 8.081, 26.689], [7.036, 6.328, 26.319], [1.784, 2.824, 26.32], [5.558, -0.67, 24.934], [3.03, 6.33, 24.732], [1.783, 6.326, 26.319], [7.264, 8.989, 15.552], [8.04, 5.71, 15.772], [1.786, -0.675, 26.32], [9.698, 8.078, 25.217], [4.35, 0.897, 23.004], [6.063, 3.799, 15.616], [10.81, -0.674, 24.932], [3.196, 3.911, 19.467], [8.281, 6.326, 24.732], [4.339, 8.886, 18.146], [3.082, 8.077, 26.69], [2.404, 5.361, 20.639], [8.332, 4.581, 26.692], [1.207, -0.578, 19.861], [1.596, 0.448, 22.245], [6.943, 4.018, 20.068], [9.11, -0.693, 20.83], [4.16, 7.984, 23.121], [2.859, 6.165, 22.649], [5.195, 1.812, 21.374], [4.447, 4.581, 25.218], [7.033, -0.672, 26.32], [5.89, 8.078, 26.744], [8.328, 1.077, 26.689], [8.11, -0.81, 22.65], [10.802, 8.535, 20.933], [11.141, 4.576, 26.742], [3.03, 2.828, 24.734], [4.229, -0.574, 20.775], [9.697, 1.075, 25.218], [9.698, 4.576, 25.217], [5.888, 1.082, 26.746], [7.203, 7.945, 22.52], [6.658, 9.087, 19.621], [1.317, 4.949, 22.853], [10.808, 2.824, 24.934], [10.592, 2.721, 21.617], [4.448, 1.081, 25.217], [8.28, -0.672, 24.733], [7.453, 5.548, 21.118], [7.033, 2.83, 26.321], [7.853, 0.669, 19.771], [8.278, 2.83, 24.734], [6.876, 0.447, 21.655], [3.03, -0.669, 24.733], [10.809, 6.327, 24.93], [11.005, 4.674, 21.075], [2.632, 5.568, 17.93], [4.232, 4.87, 23.047], [8.606, 6.495, 22.496], [4.726, 7.173, 20.267], [5.559, 6.33, 24.931], [11.14, 8.076, 26.744], [3.13, -0.776, 22.67], [5.38, 6.397, 16.133], [1.263, 1.294, 20.476], [1.912, 8.109, 21.988], [2.675, 0.668, 17.336], [8.546, -0.641, 16.242], [11.231, 7.464, 18.918], [6.43, 5.166, 9.215], [8.224, 7.53, 12.794], [3.065, 2.19, 15.071], [1.853, 4.195, 15.45], [9.842, 3.041, 18.292], [2.294, 8.006, 16.632], [5.216, 0.966, 16.363], [6.552, 5.191, 16.422], [8.302, 2.791, 17.611], [9.898, 8.814, 16.309], [4.98, 8.748, 19.688], [8.41, 2.577, 20.352], [9.69, 7.096, 14.688], [1.826, 2.661, 23.067], [9.712, 8.266, 22.967], [1.252, 3.3, 19.448], [3.819, 3.197, 17.595], [1.479, 6.811, 17.512], [10.129, 1.383, 18.962], [3.692, 7.352, 14.948], [2.236, 10.163, 12.805], [10.835, 3.276, 16.939], [3.192, 2.108, 20.558], [8.939, 0.686, 15.271], [10.869, 6.07, 16.448], [9.604, 4.567, 19.163], [3.734, 1.73, 16.579], [8.095, -0.077, 17.856], [6.098, 1.591, 19.55], [10.079, 6.53, 21.071], [6.64, 3.061, 22.028], [4.988, 3.907, 20.277], [5.696, 6.388, 22.368]]}, "run_times": ["melt and quench of 2 cells with the learned potential PET-MAD, 64 runs (180 atoms): 3,535 to 6,091 s each on 4 vCPUs (AMD EPYC).", "r²SCAN relaxation, 128 runs (180 atoms): 208 to 1,401 s each on 16 vCPUs (AMD EPYC, Intel Xeon).", "HSE06 single point (180 atoms): 2,008 s on 16 vCPUs (AMD EPYC)."]}